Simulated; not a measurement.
{"formula": "ZrTe3", "space_group": "P2_1/m", "property": "relaxed structure and formation energy", "method": {"name": "r²SCAN+rVV10", "program": "dft", "known_error": "On layered crystals in our tests, it missed measured formation enthalpies by 0.08 eV per atom and volumes by 1.9% on average. Its competing phases and elements may have used any of our builds. Put on one zero, their energies agreed within 0.13 meV per atom in nine of ten, but about one magnetic run in fifty ended in another state."}, "notes": ["A learned potential took the relaxation's first steps, and DFT finished it. No distortion of lower symmetry was looked for, except any that an order of spins or orbitals brings, so the crystal may be unstable against one.", "The values with spin–orbit coupling rest on a further run, with no atom moved. All the others leave it out.", "The hull is built from a list of measured and predicted phases of these elements, in the same method. Most of those were relaxed by a learned potential and then loosely by DFT, which in a few left the potential's cell as it was.", "In our tests the cohesive energies of 22 transition metals missed by 0.4 eV per atom on average, and a compound carries its elements' errors in proportion.", "The states at the Fermi level are averaged over about 0.1 eV.", "A label such as Te1 counts that element's sites, in the structure's order.", "The formation energy is relative to ω-Zr (lower in r²SCAN+rVV10 than its usual form) and trigonal Te.", "Our list of phases has no other structure of this formula, so none was compared."], "values": {"formation_energy_eV_per_atom": -0.831, "energy_above_hull_meV_per_atom": 0, "cohesive_energy_eV_per_atom": 4.2, "band_gap_eV": 0.0, "states_at_fermi_level_per_eV_per_atom": 0.3, "unenhanced_sommerfeld_coefficient_mJ_per_K2_per_mol_of_atoms": 0.7, "density_g_per_cm3": 6.67, "volume_Å3_per_atom": 29.51, "magnetic_order": "none", "formation_energy_with_spin_orbit_eV_per_atom": -0.828, "band_gap_with_spin_orbit_eV": 0.0, "states_at_fermi_level_with_spin_orbit_per_eV_per_atom": 0.27, "dimensions_of_bonding": 2, "is_polar": false, "nearest_neighbours_Å": {"Te–Te": 2.82, "Zr–Te": 2.95}, "neighbours": {"Zr": "8 Te at 2.95 to 3.17 Å", "Te1": "2 Te at 2.82 and 3.08 Å and 2 Zr at 2.95 Å", "Te2": "2 Te at 2.82 and 3.08 Å and 2 Zr at 2.97 Å", "Te3": "4 Zr (2 at 2.98, 1 at 3.16 and 1 at 3.17 Å)"}, "shortest_distances_of_other_pairs_Å": {"Zr–Zr": 3.94}, "lowest_mixture_of_other_formulas": [{"formula": "ZrTe2", "space_group": "P-3m1", "share_of_atoms": 0.5, "formation_energy_eV_per_atom": -1.057, "structure_is_from": "the Materials Project"}, {"formula": "ZrTe5", "space_group": "Cmcm", "share_of_atoms": 0.5, "formation_energy_eV_per_atom": -0.573, "structure_is_from": "the Materials Project"}], "energy_above_that_mixture_meV_per_atom": -16}, "measured": ["Measured at 293 K: a = 5.895 Å, b = 3.926 Å, c = 10.104 Å and β = 97.93° (Acta Chemica Scandinavica, 1991; COD 1559502). The relaxed volume is 1.9% larger. In the measured cell, the relaxed fractional coordinates put every atom within 0.04 Å of its measured place.", "The measured highest Raman-active phonon that isn't an LO mode is about 215 cm⁻¹, at room temperature, by Raman scattering, on a single crystal (Liu et al., arXiv:2210.07512, 2022).", "Measured: band gap 0 eV (monoclinic, a metal, no gap).", "Measured: density 6970 kg/m³.", "Measured: volume 28.95 Å³/atom (293 K, diffraction)."], "structure": {"cell": {"a": 5.902, "b": 3.944, "c": 10.241, "beta": 97.89}, "sites": [["Zr", "2e", 0.2104, 0.25, 0.3332], ["Te", "2e", 0.0706, 0.25, 0.83], ["Te", "2e", 0.5941, 0.25, 0.8366], ["Te", "2e", 0.7365, 0.25, 0.4466]], "relaxed_in": "r²SCAN+rVV10", "before_relaxation": {"source": "a measured one from the Crystallography Open Database", "space_group": "P2_1/m", "cell": {"a": 5.895, "b": 3.926, "c": 10.104, "beta": 97.93}, "sites": [["Zr", "2e", 0.2117, 0.25, 0.3343], ["Te", "2e", 0.0673, 0.25, 0.8325], ["Te", "2e", 0.5952, 0.25, 0.839], ["Te", "2e", 0.7364, 0.25, 0.4448]]}}, "notes_on_the_results": {"notes": ["Through its 8 Te, Zr shares faces with 2 Zr, edges with 4 Zr, and corners with 2 Zr.", "The strongest bonds, judged by their lengths, form layers, and the shortest contact between those is Te–Te at 4.16 Å.", "No lower state came from starting with parallel spins.", "Its electrons could fill whole bands, but these overlap the next by at least 0.74 eV."]}, "run_times": {"relaxation_and_ground_state": ["r²SCAN+rVV10 single point, 4 runs (8 atoms): from 11 s (150 k-points, spin-polarised, light settings) to 19 s (40 k-points, spin-polarised) on 4 vCPUs, summing to 55 s.", "r²SCAN+rVV10 relaxation (8 atoms, 168 k-points, 10 steps): 29 s on 16 vCPUs (Intel Xeon).", "r²SCAN+rVV10 relaxation (8 atoms, 392 k-points, 6 steps): 37 s on 4 vCPUs (AMD EPYC 9R45).", "r²SCAN+rVV10 single point with band energies (8 atoms, 192 k-points, bands at 282 k-points): 3 s on one H100 GPU.", "r²SCAN+rVV10 single point with density of states (8 atoms, 80 k-points, 640-point k-mesh for the density of states): 23 s on 4 vCPUs (Intel Xeon Gold 6455B).", "r²SCAN+rVV10+SOC single point with density of states (8 atoms, 80 k-points, 640-point k-mesh for the density of states): 25 s on 16 vCPUs (AMD EPYC).", "Together these used 22 vCPU-minutes and 3 s of an H100."]}}